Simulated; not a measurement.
{"formula": "K5CuSb2", "space_group": "R-3m", "property": "infrared spectrum", "method": {"name": "r²SCAN+rVV10, from the harmonic vibrations at Γ and the Born charges, with the response to a field in r²SCAN", "program": "dft", "known_error": "In our tests of r²SCAN on 200 measured infrared and Raman lines of 41 crystals, half of the frequencies were within 1.6% and nine in ten within 7%, soft ones worst, but no intensity was compared with a measurement."}, "notes": ["By symmetry, the optical modes are 3A1g + 3Eg, seen in Raman spectra alone; and 4A2u + 4Eu, seen in infrared spectra alone.", "Only a few kinds of bond are examined in naming a mode's motion, so it may also stretch others.", "The lines are at their harmonic, transverse frequencies. Stability away from Γ wasn't calculated. Intensities are areas, averaged over directions and for a mole of the formula as it's written. A relative one has the largest as 100, and is null where symmetry forbids the line. Brackets give the direction of the field that is absorbed. Only the main shares of the kinetic energy are given.", "The values leave out spin–orbit coupling.", "The remaining notes are on the crystal's structure and ground state.", "The gap in r²SCAN+rVV10 is typically 20 to 30% too narrow, by our tests.", "With spin–orbit coupling a gap in r²SCAN+rVV10 is usually too narrow, so it needn't be nearer the real one than the gap without."], "caution": "Some of these results are doubtful; see the notes after them.", "structure": {"cell": {"a": 5.892, "c": 27.878}, "sites": [["K", "3a", 0, 0, 0], ["K", "6c", 0, 0, 0.1364], ["K", "6c", 0, 0, 0.2834], ["Cu", "3b", 0, 0, 0.5], ["Sb", "6c", 0, 0, 0.4114]], "relaxed_in": "r²SCAN+rVV10", "starting_structure": "a calculated one from the Materials Project"}, "values": {"infrared_active_lines": 8, "strongest_line_cm-1": 96, "its_intensity_km_per_mol": 181, "total_intensity_km_per_mol": 742, "highest_polar_longitudinal_frequency_cm-1": 255, "lines": [{"frequency_cm-1": 38, "symmetry": "Eg", "relative_intensity": null, "raman_active": true, "kinetic_energy": "Sb 81%, K 19%", "motion": "turns CuSb₂ groups"}, {"frequency_cm-1": 56, "symmetry": "A2u (∥ c)", "relative_intensity": 86, "raman_active": false, "kinetic_energy": "K 70%, Sb 23%"}, {"frequency_cm-1": 59, "symmetry": "Eu (⊥ c)", "relative_intensity": 2, "raman_active": false, "kinetic_energy": "K 71%, Cu 26%"}, {"frequency_cm-1": 82, "symmetry": "Eu (⊥ c)", "relative_intensity": 93, "raman_active": false, "kinetic_energy": "K 52%, Sb 34%"}, {"frequency_cm-1": 83, "symmetry": "A1g", "relative_intensity": null, "raman_active": true, "kinetic_energy": "K 97%"}, {"frequency_cm-1": 90, "symmetry": "A2u (∥ c)", "relative_intensity": 11, "raman_active": false, "kinetic_energy": "K 93%"}, {"frequency_cm-1": 96, "symmetry": "Eu (⊥ c)", "relative_intensity": 100, "raman_active": false, "kinetic_energy": "K 52%, Cu 47%"}, {"frequency_cm-1": 103, "symmetry": "A1g", "relative_intensity": null, "raman_active": true, "kinetic_energy": "K 100%"}, {"frequency_cm-1": 111, "symmetry": "Eg", "relative_intensity": null, "raman_active": true, "kinetic_energy": "K 93%"}, {"frequency_cm-1": 122, "symmetry": "A2u (∥ c)", "relative_intensity": 17, "raman_active": false, "kinetic_energy": "K 98%"}, {"frequency_cm-1": 137, "symmetry": "Eg", "relative_intensity": null, "raman_active": true, "kinetic_energy": "K 88%"}, {"frequency_cm-1": 137, "symmetry": "Eu (⊥ c)", "relative_intensity": 31, "raman_active": false, "kinetic_energy": "K 87%"}, {"frequency_cm-1": 146, "symmetry": "A1g", "relative_intensity": null, "raman_active": true, "kinetic_energy": "Sb 97%", "motion": "stretches Cu–Sb symmetrically"}, {"frequency_cm-1": 248, "symmetry": "A2u (∥ c)", "relative_intensity": 69, "raman_active": false, "kinetic_energy": "Cu 78%, Sb 22%", "motion": "stretches Cu–Sb antisymmetrically"}]}, "ground_state": {"method": "r²SCAN+rVV10", "program": "dft", "energy_above_hull_meV_per_atom": 4, "magnetic_order": "none"}, "notes_on_the_results": {"notes": ["The second strongest line, at 82 cm⁻¹, is 93% as strong as the strongest, so a small error could make them change places.", "The Born charges, as means over directions and each element's atoms, are 1.00 for K, −0.13 for Cu and −2.42 for Sb. A line's dipole needn't follow from the mean Born charges, since their principal values run from 0.76 to 1.38 for K, from −0.92 to 1.46 for Cu and from −3.24 to −2.02 for Sb.", "The remaining notes are on the crystal's structure and ground state.", "An estimate puts this formula's other structure higher. It rests on a stored DFT result in the DFT code's r²SCAN, shifted by a fit to the scale of the DFT code's r²SCAN+rVV10. Only the shift depends on a structure that a learned potential relaxed."]}, "run_times": {"this_property": ["r²SCAN+rVV10 finite-difference Γ-point phonons with their ground state (8 atoms, 108 k-points): 40 s on 16 vCPUs (Intel Xeon).", "r²SCAN DFPT permittivity and Born charges with their ground state (8 atoms, 108 k-points, further k-points of its own for the field's response): 21 s on 16 vCPUs (AMD EPYC).", "Together these used 16 vCPU-minutes."]}}